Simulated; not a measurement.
{"formula": "La3Os2O10", "space_group": "C2/m", "property": "orbital make-up of the electronic states", "method": {"name": "r²SCAN, with Löwdin's projections of the states", "program": "our DFT code", "known_error": "In our tests on 61 crystals, our DFT code and VASP agreed within 0.05 eV on a centre and 1 point on a share nine times in ten, but another choice of orbitals often changes a share by 10 to 60% of itself, and typically moves a centre by 0.1 eV, or by 0.3 for an early metal's d and 0.7 for a metal's p."}, "notes": ["Our DFT code projects the states on free atoms' orbitals, made orthogonal by Löwdin's method, and our own script averages over energy, so counts and shares are approximate.", "A shell's centre is the mean energy of the middle 80% of its filled states, over all its element's atoms, and its marks are the means around their 10% and 90% points. Its count includes its share of the bonds, so a formally empty shell has one too.", "What a shell has below the lowest energy that is counted, as in the 2s bands of N, O and F, is left out, so its count can be short.", "Energies are from the valence-band top, and states are counted down to −12 eV. A shell may have gaps between its marks, so its centre is a mean and needn't be a level. Weight in a distant band can pull a mark far out, and the centre too.", "The shares of the highest filled and the lowest empty state are means over any states that are degenerate with them. Those within 0.3 eV can differ, since a flatter band nearby can outweigh that state.", "The rest of the states lies in shells that aren't named, such as most elements' outer s, or in no orbital, as between the atoms. Most metals' empty p shells aren't projected on, so their neighbours' counts and shares take in part of that weight.", "The d shell of La is wide enough to take in part of the neighbours' states, so its weight in the filled states can be too high.", "The f shell of La is empty in the free atom, so its count is mixed in from other states, and its weight in the filled states depends much on the projection.", "These states are calculated without spin–orbit coupling, which would split Os 5d.", "The remaining notes are on the crystal's structure and ground state.", "The magnetic orders were compared without spin–orbit coupling, which is strong on Os, and can change which is lowest.", "r²SCAN can choose the wrong magnetic order, or give one to a crystal that really has none."], "caution": "The crystal's structure or ground state is in some doubt; see the notes after the results.", "structure": {"cell": {"a": 7.908, "b": 7.972, "c": 6.967, "beta": 115.77}, "sites": [["La", "2a", 0, 0, 0], ["La", "4h", 0, 0.2576, 0.5], ["Os", "4i", 0.3674, 0, 0.8232], ["O", "4i", 0.0974, 0, 0.7174], ["O", "4i", 0.3255, 0, 0.5258], ["O", "4i", 0.3587, 0, 0.1033], ["O", "8j", 0.1383, 0.263, 0.2113]], "relaxed_in": "r²SCAN", "starting_structure": "a measured one from the Crystallography Open Database"}, "values": {"filled_shells": {"La 5d": {"electrons_per_atom": 1.1, "centre_eV": -3.97, "lower_mark_eV": -6.6, "upper_mark_eV": -1.7}, "La 4f": {"electrons_per_atom": 0.2, "centre_eV": -2.92, "lower_mark_eV": -5.4, "upper_mark_eV": -1.4}, "Os 5d": {"electrons_per_atom": 5.2, "centre_eV": -5.39, "lower_mark_eV": -7.2, "upper_mark_eV": -0.7}, "O 2p": {"electrons_per_atom": 4.8, "centre_eV": -3.57, "lower_mark_eV": -6.5, "upper_mark_eV": -1.7}}, "shares_within_0.3_eV_of_the_valence_band_top_percent": {"O 2p": 47, "Os 5d": 45, "La 5d": 5, "La 4f": 1, "the rest": 2}, "shares_within_0.3_eV_of_the_conduction_band_bottom_percent": {"Os 5d": 50, "O 2p": 42, "La 5d": 5, "La 4f": 1, "the rest": 3}, "shares_of_the_highest_filled_state_percent": {"Os 5d": 47, "O 2p": 47, "La 5d": 3, "La 4f": 2, "the rest": 2}, "shares_of_the_lowest_empty_state_percent": {"Os 5d": 51, "O 2p": 40, "La 5d": 6, "La 4f": 1, "the rest": 2}}, "ground_state": {"method": "r²SCAN", "program": "our DFT code", "energy_above_hull_meV_per_atom": 0, "magnetic_order": "antiferromagnetic"}, "notes_on_the_results": {"notes": ["The remaining notes are on the crystal's structure and ground state.", "In its magnetic order, a distortion shifts atoms by up to 0.03 Å, which is averaged out in the structure that is given.", "Without a U, the gap in r²SCAN of a compound with moments on an open d shell can be several times too narrow."]}, "run_times": {"this_property": ["Our DFT code, r²SCAN single point with density of states (30 atoms, 90 k-points, 594-point k-mesh for the density of states, spin-polarised): 8.3 min on 16 vCPUs (AMD EPYC)."]}}